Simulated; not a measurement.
{"formula": "Y2PdSn", "space_group": "P2_1/m", "property": "plasma frequency and Fermi velocity", "method": {"name": "r²SCAN", "program": "The DFT code and BoltzTraP2 26.3.1", "known_error": "In our tests on 28 metals, its plasma frequencies missed the measured ones by 13% in the median and were mostly too high, most of all in the magnets Fe and FeSn, at 1.7 and 2.6 times the measured."}, "notes": ["BoltzTraP2 interpolated the bands from 2134 irreducible k-points. The sums over the Fermi surface are at 300 K, without spin–orbit coupling. The plasma frequency is Drude's, unscreened. All electrons are taken to have one mean free path λ, which isn't calculated. Correlations that make electrons heavier are left out."], "values": {"plasma_frequency_eV": 1.77, "rms_fermi_velocity_1e5_m_per_s": 3.59, "resistivity_times_mean_free_path_1e-16_ohm_m2": 63.0, "lowest_plasma_frequency_eV": 0.99, "highest_plasma_frequency_eV": 2.12, "resistivity_times_mean_free_path_along_best_axis_1e-16_ohm_m2": 45.9, "resistivity_times_mean_free_path_along_worst_axis_1e-16_ohm_m2": 133}, "structure": {"cell": {"a": 6.085, "b": 4.408, "c": 8.06, "beta": 110.65}, "sites": [["Y", "2e", 0.2101, 0.25, 0.4455], ["Y", "2e", 0.2268, 0.25, 0.9084], ["Pd", "2e", 0.6565, 0.25, 0.2931], ["Sn", "2e", 0.6749, 0.25, 0.7926]], "relaxed_in": "r²SCAN", "starting_structure": "a calculated one from the Alexandria database"}, "ground_state": {"method": "r²SCAN", "program": "dft", "energy_above_hull_meV_per_atom": 17, "magnetic_order": "none"}, "notes_on_the_results": {"notes": ["The plasma frequency is 2.12 eV along b, 1.97 along c and 0.99 normal to the bc plane, with a root mean square of 1.77. On their own k-mesh, these sums have 0.23 states per eV and atom at the Fermi level.", "The resistivity times λ is 45.9 × 10⁻¹⁶ Ω m² along b, 54.5 at 2° from c and 133 at 2° from the normal to the bc plane, with a harmonic mean of 63.0."]}, "run_times": {"this_property": ["r²SCAN single point with band energies, 8 runs (8 atoms, 240 k-points): from 9 s (bands at 104 k-points) to 31 s (bands at 1,067 k-points) on 16 vCPUs (AMD EPYC), summing to 2.7 min.", "BoltzTraP2, band interpolation and Boltzmann transport, 4 runs (8 atoms, 6 bands): from 3 s (104 irreducible k-points) to 24 s (2,134 irreducible k-points) on 4 vCPUs (AMD EPYC), summing to 36 s.", "Together these used 45 vCPU-minutes."]}}